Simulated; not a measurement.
{"material": "amorphous Tb₀.₉Hf₀.₁O₁.₅₅ on Ga₂AsP", "family": "amorphous insulators on silicon, germanium and other cubic channels", "design": {"channel": "Ga2AsP", "host": "Tb", "guest": "Hf", "share": 0.1, "nitrogen": 0}, "what": "one cell of amorphous Tb₀.₉Hf₀.₁O₁.₅₅", "formula": "Hf4Tb34O59", "method": "Quenched from the melt with the learned potential PET-MAD, which also gave the vibrations, and relaxed with its cell in r²SCAN (our DFT code). The gap with vibrations is from one snapshot, so its difference from the gap at rest is noisy. A gap is at Γ. It passes over one filled level for every 20 anions, and up to as many empty ones that are spread over fewer than ten atoms. The optical permittivity is from r²SCAN in VASP.", "check_against_measurements": {"summary": "This method failed its check, against internal photoemission from one group on 12 channels and photoemission from seven groups on silicon. Between channels, a change in the insulator's conduction edge over the channel's valence edge was 0.68 eV off (root mean square), where 0.5 was allowed and predicting no change gives 0.70. A change of insulator was 0.69 eV off for electrons, against 0.64, and 0.87 for holes, against 0.92. Without silica, both were about twice as far off as predicting no change. Against internal photoemission, the conduction edges of insulators other than silica lay 0.5 eV too low on silicon, on average, and 0.5 eV too high on germanium. Barriers for holes were 0.7 eV too high on average, and Al₂O₃'s and HfO₂'s on silicon 0.9 to 2.3 eV too high. Nine of the alloy channels weren't compared, SiGe among them. The channel's gap, which the barrier for electrons subtracts, is unchecked, as are the density, the permittivity and the bonds.", "properties": {}}, "known_limit": "Where our DFT code holds a lanthanide's 4f shell in the core, it uses pslibrary's PAW files with an added f projector. That projector was set by agreement with VASP, so a repeat in VASP isn't wholly independent.", "caveats": ["The learned potential treated Tb as Y. DFT has Tb with its 4f shell in the core, so the edges leave out any 4f levels.", "By our own rule, a cell is partly crystallised if its cations' strongest Bragg peak is over half a perfect crystal's. Glassy ones have 0.15 to 0.4 of it, and some lie between.", "The hybrid's gaps of these glasses can miss those of real films by about 2 eV either way. Silica's is 9.9 eV against a measured 8.9 (Afanas'ev and Stesmans, 2000)."], "quench_ps": 13.8, "partly_crystallised": false, "density_g_cm3": 7.876, "optical_permittivity_zz": 3.829, "gap_ev": {"r2scan": 4.085, "hse06": 5.042, "dielectric_dependent_pbe0": 5.877, "dielectric_dependent_pbe0_with_vibrations": 5.746}, "cations": {"Hf": {"anions_around": 5.25, "median_bond_angstrom": 2.041}, "Tb": {"anions_around": 6.118, "median_bond_angstrom": 2.297}}, "largest_force_left_ev_angstrom": 0.052, "structure_from_learned_potential": {"lattice_angstrom": [[11.46, 0.0, 0.0], [0.0, 11.46, 0.0], [0.0, 0.0, 11.46]], "sites_fractional": [["Hf", 0.1298, 0.4204, 0.3698], ["O", 0.3106, 0.7963, 0.7617], ["O", 0.3262, 0.0285, 0.6978], ["Tb", 0.9775, 0.5823, 0.1321], ["Tb", 0.9203, 0.03, 0.5075], ["Tb", 0.7335, 0.0462, 0.2454], ["Tb", 0.4491, 0.3277, 0.1895], ["Tb", 0.8376, 0.7643, 0.7338], ["O", 0.8727, 0.3378, 0.9057], ["O", 0.5696, 0.0488, 0.6379], ["O", 0.348, 0.9484, 0.4805], ["Tb", 0.447, 0.0762, 0.3411], ["O", 0.0973, 0.8363, 0.9251], ["O", 0.6161, 0.1311, 0.8759], ["O", 0.7936, 0.1798, 0.6989], ["Tb", 0.9227, 0.5147, 0.854], ["Tb", 0.5207, 0.5847, 0.3676], ["O", 0.561, 0.1577, 0.1972], ["Tb", 0.2232, 0.0864, 0.5419], ["Tb", 0.5103, 0.0819, 0.0284], ["O", 0.9898, 0.6528, 0.7343], ["O", 0.8825, 0.7299, 0.1835], ["O", 0.0958, 0.9875, 0.143], ["O", 0.3305, 0.4279, 0.3145], ["Tb", 0.989, 0.8686, 0.2558], ["Tb", 0.7708, 0.8048, 0.043], ["O", 0.3044, 0.6977, 0.0034], ["O", 0.5054, 0.5878, 0.816], ["Tb", 0.8602, 0.3267, 0.3377], ["Tb", 0.6946, 0.3149, 0.8315], ["Hf", 0.9928, 0.9762, 0.9899], ["O", 0.2831, 0.1839, 0.3955], ["Tb", 0.4293, 0.4314, 0.8873], ["O", 0.9727, 0.4853, 0.4044], ["Tb", 0.2709, 0.8244, 0.357], ["Tb", 0.2838, 0.5791, 0.1567], ["O", 0.9393, 0.1321, 0.9435], ["Tb", 0.8823, 0.509, 0.5732], ["O", 0.2637, 0.4985, 0.7896], ["O", 0.1728, 0.0447, 0.9381], ["Tb", 0.7079, 0.0074, 0.7651], ["O", 0.3556, 0.9282, 0.2326], ["O", 0.5758, 0.464, 0.2307], ["O", 0.8778, 0.9526, 0.1197], ["O", 0.7627, 0.3908, 0.4886], ["Tb", 0.5998, 0.5777, 0.6551], ["Tb", 0.5282, 0.8229, 0.2011], ["O", 0.646, 0.7104, 0.3046], ["O", 0.049, 0.2671, 0.3579], ["O", 0.6416, 0.9448, 0.102], ["O", 0.3226, 0.1675, 0.1514], ["O", 0.0025, 0.3931, 0.6845], ["Tb", 0.1848, 0.9461, 0.7816], ["O", 0.8452, 0.9214, 0.3701], ["Tb", 0.3829, 0.349, 0.4875], ["Tb", 0.1783, 0.6634, 0.8559], ["O", 0.8547, 0.8957, 0.8853], ["O", 0.8617, 0.4276, 0.147], ["O", 0.0969, 0.9877, 0.4025], ["O", 0.5351, 0.7386, 0.5362], ["O", 0.1541, 0.7629, 0.2185], ["O", 0.5927, 0.9477, 0.3482], ["O", 0.5007, 0.4888, 0.5254], ["O", 0.1412, 0.2756, 0.8267], ["O", 0.3875, 0.6908, 0.2826], ["Tb", 0.971, 0.2115, 0.7693], ["O", 0.0833, 0.2589, 0.1131], ["Tb", 0.7011, 0.8125, 0.4535], ["Hf", 0.9214, 0.2725, 0.0636], ["O", 0.5924, 0.7044, 0.0534], ["Tb", 0.4538, 0.8834, 0.6352], ["O", 0.6011, 0.3981, 0.9771], ["Tb", 0.4492, 0.1674, 0.7411], ["O", 0.2021, 0.4425, 0.5258], ["O", 0.2974, 0.2591, 0.6393], ["O", 0.4179, 0.9206, 0.9921], ["Tb", 0.6698, 0.2345, 0.5459], ["O", 0.8008, 0.1561, 0.4248], ["O", 0.8185, 0.9138, 0.6198], ["Tb", 0.6798, 0.5278, 0.0855], ["O", 0.6104, 0.8333, 0.7779], ["O", 0.5533, 0.3237, 0.7041], ["O", 0.1257, 0.5124, 0.2247], ["Tb", 0.1555, 0.1374, 0.2551], ["O", 0.5185, 0.2294, 0.4331], ["O", 0.8344, 0.1979, 0.1869], ["Hf", 0.1816, 0.3848, 0.6953], ["O", 0.7622, 0.4883, 0.7378], ["O", 0.8205, 0.6232, 0.9733], ["Tb", 0.4755, 0.7556, 0.9015], ["O", 0.4025, 0.2297, 0.913], ["O", 0.7702, 0.6692, 0.5768], ["Tb", 0.2468, 0.8829, 0.0675], ["O", 0.0707, 0.5571, 0.9703], ["O", 0.3467, 0.426, 0.0574], ["Tb", 0.2278, 0.2244, 0.9881], ["O", 0.0608, 0.0632, 0.6594]]}, "structure_after_r2scan": {"lattice_angstrom": [[11.28, 0.3, -0.51], [0.3, 11.58, 0.15], [-0.51, 0.15, 11.431]], "sites_fractional": [["Hf", 0.092, 0.3959, 0.3865], ["O", 0.3166, 0.7961, 0.7706], ["O", 0.3371, 0.0379, 0.696], ["Tb", 0.9786, 0.5641, 0.1483], ["Tb", 0.9197, 0.0368, 0.5115], ["Tb", 0.7386, 0.0374, 0.2401], ["Tb", 0.4708, 0.3143, 0.2082], ["Tb", 0.8408, 0.7536, 0.7505], ["O", 0.8734, 0.336, 0.8864], ["O", 0.5823, 0.0551, 0.6308], ["O", 0.345, 0.9686, 0.4697], ["Tb", 0.442, 0.0625, 0.3274], ["O", 0.1148, 0.8556, 0.9324], ["O", 0.6078, 0.1148, 0.8688], ["O", 0.8003, 0.184, 0.685], ["Tb", 0.9578, 0.5002, 0.8685], ["Tb", 0.569, 0.5441, 0.3662], ["O", 0.5553, 0.1369, 0.1904], ["Tb", 0.2147, 0.1017, 0.5414], ["Tb", 0.5091, 0.0703, 0.0176], ["O", 0.0037, 0.6416, 0.7521], ["O", 0.9103, 0.7301, 0.1868], ["O", 0.1113, 0.9783, 0.145], ["O", 0.3947, 0.447, 0.3156], ["Tb", 0.0105, 0.8671, 0.2709], ["Tb", 0.7856, 0.8005, 0.0442], ["O", 0.3231, 0.6878, 0.0168], ["O", 0.5199, 0.5799, 0.8496], ["Tb", 0.8073, 0.3351, 0.3054], ["Tb", 0.6968, 0.3319, 0.7899], ["Hf", 0.9957, 0.9839, 0.9904], ["O", 0.2204, 0.2487, 0.4122], ["Tb", 0.4174, 0.4285, 0.8975], ["O", 0.9313, 0.4813, 0.384], ["Tb", 0.3418, 0.7891, 0.3884], ["Tb", 0.2882, 0.5632, 0.1762], ["O", 0.8834, 0.1171, 0.9221], ["Tb", 0.8502, 0.4998, 0.5587], ["O", 0.2649, 0.5169, 0.7826], ["O", 0.1193, 0.0954, 0.9139], ["Tb", 0.7428, 0.0253, 0.7761], ["O", 0.3845, 0.901, 0.2405], ["O", 0.6263, 0.4348, 0.2131], ["O", 0.8875, 0.957, 0.1249], ["O", 0.7161, 0.3964, 0.467], ["Tb", 0.5854, 0.6189, 0.6697], ["Tb", 0.5582, 0.7985, 0.2127], ["O", 0.6775, 0.6951, 0.3354], ["O", 0.9948, 0.2636, 0.331], ["O", 0.6402, 0.9292, 0.0928], ["O", 0.308, 0.1724, 0.1829], ["O", 0.9938, 0.3818, 0.6501], ["Tb", 0.2274, 0.9659, 0.8207], ["O", 0.8589, 0.9113, 0.379], ["Tb", 0.3822, 0.3751, 0.4987], ["Tb", 0.1825, 0.6752, 0.8616], ["O", 0.8633, 0.8872, 0.8924], ["O", 0.8579, 0.4194, 0.1163], ["O", 0.0818, 0.0169, 0.4055], ["O", 0.5125, 0.7696, 0.5219], ["O", 0.1864, 0.7492, 0.2552], ["O", 0.6042, 0.9449, 0.3445], ["O", 0.4881, 0.5269, 0.5348], ["O", 0.1189, 0.3433, 0.8504], ["O", 0.4305, 0.6702, 0.2716], ["Tb", 0.9905, 0.2086, 0.7781], ["O", 0.051, 0.2318, 0.0956], ["Tb", 0.7137, 0.8233, 0.468], ["Hf", 0.884, 0.2559, 0.0461], ["O", 0.6143, 0.6985, 0.0593], ["Tb", 0.4686, 0.905, 0.6403], ["O", 0.6079, 0.3705, 0.9461], ["Tb", 0.4533, 0.1746, 0.7433], ["O", 0.1914, 0.4652, 0.5223], ["O", 0.2837, 0.2771, 0.6558], ["O", 0.3756, 0.9376, 0.9688], ["Tb", 0.6537, 0.2156, 0.5267], ["O", 0.7826, 0.1523, 0.4069], ["O", 0.8279, 0.9109, 0.6314], ["Tb", 0.6815, 0.5168, 0.0395], ["O", 0.6109, 0.8057, 0.7729], ["O", 0.5395, 0.3125, 0.6575], ["O", 0.1364, 0.4751, 0.2472], ["Tb", 0.1299, 0.1439, 0.2607], ["O", 0.4889, 0.2345, 0.4071], ["O", 0.786, 0.2015, 0.1627], ["Hf", 0.1717, 0.4065, 0.6886], ["O", 0.7526, 0.4964, 0.7309], ["O", 0.8347, 0.6201, 0.9631], ["Tb", 0.4749, 0.754, 0.9091], ["O", 0.3869, 0.2229, 0.9149], ["O", 0.7591, 0.6723, 0.5903], ["Tb", 0.2549, 0.8534, 0.1003], ["O", 0.0944, 0.5684, 0.0022], ["O", 0.3462, 0.4112, 0.066], ["Tb", 0.2208, 0.2485, 0.0063], ["O", 0.0692, 0.0773, 0.6568]]}, "run_times": ["r²SCAN and HSE06 on the channel's crystal in our DFT code (8 atoms): 49 s on 16 vCPUs (AMD EPYC).", "melt, quench and vibrations of the glass with PET-MAD, 6 runs (97 atoms): 772 to 885 s each on 4 vCPUs (Intel Xeon).", "r²SCAN relaxation of the glass in our DFT code, 6 runs (97 atoms): 144 to 736 s each on 16 vCPUs (AMD EPYC, Intel Xeon).", "levels of the glass in our DFT code, once with HSE06 and twice with dielectric-dependent PBE0, 6 runs (97 atoms): 218 to 543 s each on 16 vCPUs (AMD EPYC, Intel Xeon).", "melt and quench of the insulator on the channel with PET-MAD, 10 runs (220 atoms): 652 to 1,135 s each on 16 vCPUs (AMD EPYC, Intel Xeon).", "r²SCAN relaxation of the stack in our DFT code, 10 runs (220 atoms): 231 to 627 s each on 16 vCPUs (AMD EPYC, Intel Xeon)."]}